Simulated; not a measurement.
{"formula": "TiCu2Zn", "space_group": "Fm-3m", "property": "orbital make-up of the electronic states", "method": {"name": "r²SCAN, with Löwdin's projections of the states", "program": "our DFT code", "known_error": "In our tests on 61 crystals, our DFT code and VASP agreed within 0.05 eV on a centre and 1 point on a share nine times in ten, but another choice of orbitals often changes a share by 10 to 60% of itself, and typically moves a centre by 0.1 eV, or by 0.3 for an early metal's d and 0.7 for a metal's p."}, "notes": ["Our DFT code projects the states on free atoms' orbitals, made orthogonal by Löwdin's method, and our own script averages over energy, so counts and shares are approximate.", "A shell's centre is the mean energy of the middle 80% of its filled states, over all its element's atoms, and its marks are the means around their 10% and 90% points. Its count includes its share of the bonds, so a formally empty shell has one too.", "In our tests against measurement (in arXiv:1505.05245 and arXiv:2007.11150), r²SCAN put the d states of Zn and Cd 1.6 to 3.2 eV too high.", "Energies are from the Fermi level, and states are counted down to −12 eV, or −17 for Ti 3d and Zn 3d. A shell may have gaps between its marks, so its centre is a mean and needn't be a level. Weight in a distant band can pull a mark far out, and the centre too.", "Densities of states are of both spins, and are converged to about 5%, except beside narrow peaks and in dips. Those at the Fermi level are averaged over about 0.1 eV, so beside a steep edge they take in its tail.", "The rest of the states lies in shells that aren't named, such as most elements' outer s, or in no orbital, as between the atoms. Most metals' empty p shells aren't projected on, so their neighbours' counts and shares take in part of that weight."], "structure": {"cell": {"a": 5.933}, "sites": [["Ti", "4a", 0, 0, 0], ["Cu", "8c", 0.25, 0.25, 0.25], ["Zn", "4b", 0.5, 0.5, 0.5]], "relaxed_in": "r²SCAN", "starting_structure": "a calculated one from the Materials Project"}, "values": {"filled_shells": {"Ti 3d": {"electrons_per_atom": 3.2, "centre_eV": -1.88, "lower_mark_eV": -5.0, "upper_mark_eV": -0.2}, "Cu 3d": {"electrons_per_atom": 9.7, "centre_eV": -3.46, "lower_mark_eV": -4.4, "upper_mark_eV": -2.6}, "Zn 3d": {"electrons_per_atom": 10.0, "centre_eV": -7.3, "lower_mark_eV": -7.5, "upper_mark_eV": -6.8}}, "states_at_the_fermi_level_per_eV_per_atom": 0.39, "mean_states_per_eV_per_atom_in_ranges_from_the_fermi_level": {"−1.5 to 0 eV": 0.57, "−0.3 to 0 eV": 0.55, "0 to 0.3 eV": 0.31, "0 to 1.5 eV": 0.7}, "shares_at_the_fermi_level_percent": {"Ti 3d": 65, "Cu 3d": 13, "Zn 3d": 1, "the rest": 21}, "states_at_the_fermi_level_per_eV_per_atom_of_its_element": {"Ti 3d": 1.01, "Cu 3d": 0.1, "Zn 3d": 0.011}}, "ground_state": {"method": "r²SCAN", "program": "our DFT code", "energy_above_hull_meV_per_atom": 0, "magnetic_order": "none"}, "notes_on_the_results": {"notes": ["Within 1.5 eV of the Fermi level the density of states, per eV and atom and averaged over about 0.1 eV, is highest (2.22) at +1.40 eV. Within 1.5 eV of the Fermi level it is lowest (0.26) at +0.35 eV."]}, "run_times": {"this_property": ["Our DFT code, r²SCAN single point with density of states (4 atoms, 10×10×10 k-mesh, 19×19×19 k-mesh for the density of states): 11 s on 4 vCPUs (AMD EPYC)."]}}